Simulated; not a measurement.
{"formula": "BaZn3ScGaO7", "space_group": "P6_3mc", "property": "second-order optical susceptibility", "method": {"name": "r²SCAN perturbation theory to third order, for the electrons at low frequency with the ions held", "program": "The DFT code, with our own scripts for the figures over directions", "known_error": "In our tests on 17 crystals with gaps over 1.5 eV in r²SCAN, a main entry was typically 15% from the one measured with infrared light and at worst 3 times it, in NaNO₂, and small entries were far rougher."}, "notes": ["The response has local fields but no excitons, and keeps r²SCAN's own gap, which is about 3.0 eV on its k-mesh, though a mesh can miss the band edges.", "d is half of χ⁽²⁾, in Voigt's notation with x along a and z along c. Symmetry, and Kleinman's at low frequency, gives the entries that aren't listed, and all change sign in the inverted crystal.", "A powder's d is Kurtz and Perry's root mean square over orientations, which ignores phase matching. The largest d is a size, without its sign.", "Miller's ratio is the powder's d over the cube of the mean linear susceptibility.", "r²SCAN can make the gap of an oxide of Zn far too narrow and the electrons' response too large, as in our tests it made ZnO's d₃₃ three times what Zu et al. (arXiv:2304.14532) measured.", "The remaining notes are on the crystal's structure and ground state.", "The gap in r²SCAN is typically 20 to 30% too narrow, by our tests."], "caution": "Some of these results are doubtful; see the notes after them.", "values": {"powder_d_pm_per_V": 1.5, "largest_d_with_pump_and_harmonic_polarised_alike_pm_per_V": 2.63, "light_polarised_for_that_d": "along c", "d_pm_per_V": {"d33": -2.63, "d31": 1.42}, "refractive_indices_for_light_polarised": {"across c": 1.985, "along c": 1.98}, "miller_ratio_pm_per_V": 0.059}, "structure": {"cell": {"a": 6.202, "c": 10.073}, "sites": [["Ba", "2b", "1/3", "2/3", 0], ["Zn", "6c", 0.1728, 0.8272, 0.3207], ["Sc", "2b", "1/3", "2/3", 0.6404], ["Ga", "2a", 0, 0, 0.0717], ["O", "2a", 0, 0, 0.2556], ["O", "6c", 0.1643, 0.8357, 0.5156], ["O", "6c", 0.4916, 0.5084, 0.757]], "relaxed_in": "r²SCAN", "starting_structure": "a calculated one from the Materials Project"}, "ground_state": {"method": "r²SCAN", "program": "dft", "energy_above_hull_meV_per_atom": 0, "magnetic_order": "none"}, "notes_on_the_results": {"notes": ["A polar vibration, at 21 cm⁻¹, is too near zero to tell whether the crystal would distort."]}, "run_times": {"this_property": ["r²SCAN DFPT Raman tensors and χ⁽²⁾ with their ground state (26 atoms, 48 k-points, further k-points of its own for the field's response): 3.3 min on 16 vCPUs (Intel Xeon)."]}}